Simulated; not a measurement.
{"formula": "Ni3Si", "space_group": "Pm-3m", "property": "relaxed structure and formation energy", "method": {"name": "r²SCAN", "program": "our DFT code", "known_error": "On alloys and other crystals with few anions or none in our tests, it missed measured formation enthalpies by 0.05 eV per atom and volumes by 1.5% on average. Its competing phases and elements may have used one too. Put on one zero, their energies agreed within 0.13 meV per atom in nine of ten, but about one magnetic run in fifty ended in another state."}, "notes": ["A learned potential took the relaxation's first steps, and DFT finished it. No distortion of lower symmetry was looked for, except any that an order of spins or orbitals brings, so the crystal may be unstable against one.", "The hull is built from a list of measured and predicted phases of these elements, in the same method. Most of those were relaxed by a learned potential and then loosely by DFT, which in a few left the potential's cell as it was.", "In our tests the cohesive energies of 22 transition metals missed by 0.4 eV per atom on average, and a compound carries its elements' errors in proportion.", "The states at the Fermi level are averaged over about 0.1 eV.", "The formation energy is relative to ferromagnetic fcc Ni and diamond Si."], "values": {"formation_energy_eV_per_atom": -0.437, "energy_above_hull_meV_per_atom": 0, "cohesive_energy_eV_per_atom": 5.09, "band_gap_eV": 0.0, "states_at_fermi_level_per_eV_per_atom": 0.51, "unenhanced_sommerfeld_coefficient_mJ_per_K2_per_mol_of_atoms": 1.2, "density_g_per_cm3": 8.15, "volume_Å3_per_atom": 10.4, "magnetic_order": "none", "dimensions_of_bonding": 3, "is_polar": false, "nearest_neighbours_Å": {"Ni–Ni": 2.45, "Ni–Si": 2.45}, "neighbours": {"Ni": "8 Ni at 2.45 Å and 4 Si at 2.45 Å [cuboctahedron]", "Si": "12 Ni at 2.45 Å [cuboctahedron]"}, "shortest_distances_of_other_pairs_Å": {"Si–Si": 3.46}, "lowest_mixture_of_other_formulas": [{"formula": "Ni31Si12", "space_group": "P321", "share_of_atoms": 0.896, "formation_energy_eV_per_atom": -0.466, "structure_is_from": "the Materials Project"}, {"formula": "Ni", "share_of_atoms": 0.104}], "energy_above_that_mixture_meV_per_atom": -19}, "measured": ["Measured: band gap 0 eV (metallic, no gap).", "Measured: density 7.857 g/cm³ (X-ray).", "Measured: density 7.9 g/cm³ (cubic).", "Measured: formation enthalpy -149 kJ/mol (298 K).", "Measured: formation enthalpy -149 kJ/mol, or -0.386 eV/atom (298 K)."], "structure": {"cell": {"a": 3.464}, "sites": [["Ni", "3c", 0, 0.5, 0.5], ["Si", "1a", 0, 0, 0]], "relaxed_in": "r²SCAN", "before_relaxation": {"source": "a calculated one from the Materials Project", "space_group": "Pm-3m", "cell": {"a": 3.464}, "sites": [["Ni", "3c", 0, 0.5, 0.5], ["Si", "1a", 0, 0, 0]]}}, "repeats": [{"of": "relaxation and ground state", "report": ["VASP relaxed Ni₃Si again in r²SCAN, from our DFT code's structure but with its own starting spins, with VASP's own PAW files and energies of the elements. Our DFT code's values are in brackets.", "It has space group Pm-3m, with a = 3.463 Å (3.464 Å).", "Formation energy: −0.435 eV per atom (−0.437).", "Volume: 10.38 Å³ per atom (10.40).", "Gap: 0.00 eV (0.00)."], "run_times": {"this_calculation": ["The learned potential PET-OMat, finite-difference Hessian to precondition DFT's relaxation, 3 runs (4 atoms): 8 to 9 s each on 4 vCPUs (AMD EPYC), summing to 26 s."]}}], "notes_on_the_results": {"notes": ["Learned potentials relaxed some other structures of this formula and put them higher, and DFT didn't calculate them, so one may still be lower. The nearest are in space groups P6_3/mmc and Pmmn, and are estimated to lie about 30 and 40 meV per atom higher.", "The relaxed crystal is itself among the listed phases, one from the Materials Project, and the Materials Project or the COD lists a sample in its space group.", "No lower state came from starting with parallel spins. The first, coarse run had moments, which died in the relaxation."]}, "run_times": {"relaxation_and_ground_state": ["Our DFT code, r²SCAN single point, 4 runs (4 atoms): from 2 s (256 k-points, spin-polarised) to 8 s (686 k-points, spin-polarised, light settings) on 4 vCPUs, summing to 18 s.", "Our DFT code, r²SCAN relaxation, 2 runs (4 atoms, 5 steps): 9 s (5,324 k-points) and 12 s (864 k-points, spin-polarised) on 4 vCPUs.", "Our DFT code, r²SCAN single point with band energies (4 atoms, 11×11×11 k-mesh, bands at 190 k-points): 6 s on 4 vCPUs (AMD EPYC 9R45).", "Together these used 3.0 vCPU-minutes."]}}